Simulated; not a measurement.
{"formula": "Rb4InNp3S8", "space_group": "R-3m", "property": "magnetic ground state among collinear orders", "method": {"name": "r²SCAN+rVV10", "program": "dft", "known_error": "On compounds of Ce, Yb and the actinides in our tests, it told rightly whether a magnet has a net moment or is an antiferromagnet in 29 of 41, and gave moments to 30 of 43 that have no magnetic order."}, "notes": ["The moments are spins alone, and a site's is that within a sphere whose radius is about 0.4 of its atom's shortest bond.", "A label such as S1 counts that element's sites, in the structure's order.", "The values with spin–orbit coupling rest on a further run, with no atom moved and the spins started along c. All the others leave it out. A small change in an actinide's spin doesn't show that the coupling matters little.", "The polarisation is averaged over about 0.1 eV.", "A partly filled 5f shell has several states in r²SCAN, and a calculation can end in one that is up to 0.1 eV per atom above the lowest, with another gap and another ranking of the magnetic orders.", "The moments on neptunium are the spins alone, without the orbital moment, which opposes the spin and is usually as large or larger. The real moments on neptunium, and their order, may be quite different, or they may vanish.", "r²SCAN+rVV10 can give a metal moments that are too large, or that the real one lacks, and can choose the wrong order."], "caution": "Some of these results are doubtful; see the notes after them.", "values": {"magnetic_order": "ferromagnetic", "kind_of_order_is_decided_in_this_method": false, "net_moment_μB_per_formula_unit": 11.94, "magnetisation_T": 0.31, "site_moments_μB": {"In": 0.05, "Np": 3.62, "S1": -0.05}, "spin_polarisation_at_fermi_level_percent": 82, "with_spin_orbit": {"sizes_of_spin_moments_μB": {"Np": 3.46}, "net_spin_moment_μB_per_formula_unit": 11.58}, "without_it_on_the_same_k_points": {"sizes_of_spin_moments_μB": {"Np": 3.63}, "net_spin_moment_μB_per_formula_unit": 11.96}, "list_of_orders": [{"order": "parallel spins", "energy_meV_per_magnetic_atom": 0}, {"order": "spins opposed in none of the Np–Np pairs at 4.13 Å and all at 7.94 Å", "energy_meV_per_magnetic_atom": 26}, {"order": "spins opposed in none of the Np–Np pairs at 4.13 Å and half at 7.94 Å", "energy_meV_per_magnetic_atom": 29}, {"order": "spins opposed in 2/3 of the Np–Np pairs at 4.13 Å and 2/3 at 7.94 Å", "energy_meV_per_magnetic_atom": 39}]}, "structure": {"cell": {"a": 8.255, "c": 22.707}, "sites": [["Rb", "3a", 0, 0, 0], ["Rb", "9e", 0.5, 0, 0], ["In", "3b", 0, 0, 0.5], ["Np", "9d", 0.5, 0, 0.5], ["S", "6c", 0, 0, 0.2323], ["S", "18h", 0.172, 0.828, 0.1023]], "relaxed_in": "r²SCAN+rVV10", "starting_structure": "a calculated one from the Alexandria database"}, "ground_state": {"method": "r²SCAN+rVV10", "program": "dft", "energy_above_hull_meV_per_atom": 40}, "notes_on_the_results": {"notes": ["By their coarse meshes of k-points, the list's energies can be several meV off.", "The magnetic order is undecided, since the lowest states are too close to rank with confidence. One of them has opposed spins and no net moment, and the values are for another.", "No state is clearly lower than this one, of those found from six collinear starts. The list's distances and energies, per Np, are from rougher runs with fewer k-points, on the structure relaxed from parallel spins. With the full k-points, and relaxed only where that promised a gain, the best other state lies 0.3 meV per Np lower. That is so slight that parallel spins are shown by convention. The list leaves out further states, from +44 up.", "It isn't a half-metal: the minority spin has a gap of 1.95 eV, but the Fermi level lies 0.23 eV above it. r²SCAN puts the filled 5f levels of neptunium too high and the empty ones too low, which can close a gap, and then makes its magnetic order and spin polarisation unreliable.", "Spin–orbit coupling takes the ground state's density of states at the Fermi level from 0.16 to 0.23 per eV per atom."]}}